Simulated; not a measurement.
{"material": "WTe₂ on PtTe₂", "family": "stacked monolayers of transition-metal dichalcogenides", "design": {"first": "PtTe2", "second": "WTe2"}, "what": "The band offsets of one monolayer on another. The barrier for an electron is the second sheet's conduction edge less the first's, and for a hole the first's valence edge less the second's. Where a sheet's two faces are of different elements, the one named last faces the other sheet. A polar sheet's free structure may be given either way up. No sheet's stability was tested. Structures are Cartesian, in Å.", "method": "Each free sheet is relaxed in r²SCAN+rVV10 within its structure type, after a rough relaxation in PBEsol. Its band edges against the vacuum are HSE06's, with r²SCAN's shift by spin–orbit coupling. A slightly strained common cell, relaxed in r²SCAN+rVV10, adds the dipole that joining makes. It stands for a twisted or incommensurate stack, on which the spacing and binding depend. The sheets' mixing of states and screening of each other are left out, as are excitons, and an alloy is one ordered cell. All is in VASP, without spin polarisation.", "check_against_measurements": {"summary": "Five measured barriers for electrons, all between dichalcogenides of Mo, W or Pt, were missed by 0.07 eV on average, and the difference between two that share a sheet by 0.13 eV, against 0.29 for predicting no change. Three are differences of excitons' energies that neglect their binding, so are probably too small (Baranowski 2017, Catanzaro 2023, Zhao 2024), one is converted from a valence offset (Li 2021, with Goryca 2019's gaps), and the only one from tunnelling spectra was missed by 0.26 eV (Zhang 2025). No polar sheet, no sheet of Zr, Hf or Pd, and no gap or binding energy was checked.", "properties": {"barrier for electrons": {"bar": "missed, with only five measured junctions and four independent changes, where it asks for six of each (their error in a change was 0.13 eV, against 0.29 for predicting none)", "least_change_taken_as_resolved": "0.3 eV"}}, "failed": {"barrier for holes": "an error in a change of 1.12 eV, against a bar of 0.35 and 1.07 for predicting no change, mostly through three doubtful measurements among nine"}}, "warnings": ["This is the prismatic form of WTe₂. The monolayer that is grown has the distorted 1T′ structure instead, with a far smaller gap (Tang et al., arXiv:1703.03151)."], "caution": "Some of these results are doubtful; see the notes after them.", "first": {"name": "PtTe2", "formula": "PtTe2", "structure_type": "octahedra, like CdI₂", "edges_against_the_facing_vacuum_eV": {"r2SCAN": {"valence": -4.886, "conduction": -4.085}, "HSE06": {"valence": -4.987, "conduction": -3.945}, "HSE06_with_spin_orbit_shift": {"valence": -4.587, "conduction": -3.94}}, "edges_in_this_cell's_zone": ["Γ", "0.79 Å⁻¹ from Γ"], "gap_eV": 0.646, "least_direct_gap_eV": 1.376, "vacuum_rise_from_far_to_facing_side_eV": 0.0, "before_relaxing": {"symbols": ["Te", "Pt", "Te"], "cell": [[3.9182, 0.0, 0.0], [-1.9591, 3.393261, 0.0], [0.0, 0.0, 17.092035]], "positions": [[0.0, 2.262174, 7.0], [0.0, 0.0, 8.546017], [1.9591, 1.131087, 10.092035]]}, "relaxed": {"symbols": ["Te", "Pt", "Te"], "cell": [[3.96068, 0.0, 0.0], [-1.98034, 3.43005, 0.0], [0.0, 0.0, 16.809308]], "positions": [[-0.0, 2.2867, 7.0], [-0.0, 0.0, 8.404654], [1.98034, 1.14335, 9.809308]]}}, "second": {"name": "WTe2", "formula": "WTe2", "structure_type": "trigonal prisms, like MoS₂", "edges_against_the_facing_vacuum_eV": {"r2SCAN": {"valence": -4.834, "conduction": -3.668}, "HSE06": {"valence": -4.999, "conduction": -3.532}, "HSE06_with_spin_orbit_shift": {"valence": -4.718, "conduction": -3.578}}, "edges_in_this_cell's_zone": ["K", "K"], "gap_eV": 1.139, "least_direct_gap_eV": 1.139, "vacuum_rise_from_far_to_facing_side_eV": -0.0, "before_relaxing": {"symbols": ["Te", "W", "Te"], "cell": [[3.6025, 0.0, 0.0], [-1.80125, 3.119857, 0.0], [0.0, 0.0, 17.598054]], "positions": [[-0.0, 2.079904, 7.0], [0.0, 0.0, 8.799027], [-0.0, 2.079904, 10.598054]]}, "relaxed": {"symbols": ["Te", "W", "Te"], "cell": [[3.541878, 0.0, 0.0], [-1.770939, 3.067357, 0.0], [0.0, 0.0, 17.598324]], "positions": [[-0.0, 2.044904, 7.0], [-0.0, 0.0, 8.799162], [-0.0, 2.044904, 10.598324]]}}, "alignment": "type I, with both carriers lowest in PtTe₂", "barriers_from_first_into_second_eV": {"electron": 0.227, "hole": 0.266}, "stack": {"principal_strains": [[0.0164, 0.0164], [-0.0157, -0.0157]], "spacing_A": 3.856, "rigid_binding_meV_per_A2": 15.7, "rise_of_second_sheet_by_the_dipole_eV": -0.135, "before_relaxing": {"symbols": ["Te", "Pt", "Te", "Te", "Pt", "Te", "Te", "Pt", "Te", "Te", "W", "Te", "Te", "W", "Te", "Te", "W", "Te", "Te", "W", "Te"], "cell": [[6.972825, 0.0, 0.0], [-3.486413, 6.038643, 0.0], [0.0, 0.0, 23.989632]], "positions": [[2.324275, 4.025762, 7.0], [-0.0, 4.025762, 8.404654], [1.162137, 2.012881, 9.809308], [2.324275, 0.0, 7.0], [0.0, 0.0, 8.404654], [-2.324276, 4.025762, 9.809308], [-1.162138, 2.012881, 7.0], [3.486412, 2.012881, 8.404654], [4.64855, 0.0, 9.809308], [0.309999, 2.182881, 16.989632], [-1.433207, 3.189322, 15.19047], [0.309999, 2.182881, 13.391308], [3.796412, 2.182881, 16.989632], [2.053206, 3.189322, 15.19047], [3.796412, 2.182881, 13.391308], [-1.433207, 5.202203, 16.989632], [0.31, 0.17, 15.19047], [-1.433207, 5.202203, 13.391308], [2.053205, 5.202203, 16.989632], [3.796413, 0.17, 15.19047], [2.053205, 5.202203, 13.391308]]}, "relaxed": {"symbols": ["Te", "Pt", "Te", "Te", "Pt", "Te", "Te", "Pt", "Te", "Te", "W", "Te", "Te", "W", "Te", "Te", "W", "Te", "Te", "W", "Te"], "cell": [[6.972825, 0.0, 0.0], [-3.486413, 6.038643, 0.0], [0.0, 0.0, 24.254101]], "positions": [[2.322837, 4.027471, 7.000321], [-0.000557, 4.026284, 8.378057], [1.171348, 2.012773, 9.746971], [2.322642, -0.001474, 7.001234], [-0.000472, -0.000548, 8.38049], [4.645351, 4.019611, 9.753841], [5.812906, 2.012639, 7.0], [3.486415, 2.01283, 8.369828], [4.641777, 0.006203, 9.751998], [0.309346, 2.183135, 17.254101], [-1.436161, 3.191239, 15.432066], [0.303765, 2.184542, 13.61352], [3.796359, 2.182588, 17.253397], [2.053812, 3.187746, 15.432034], [3.795775, 2.181502, 13.601162], [-1.432465, 5.202705, 17.253891], [0.311441, 0.169467, 15.432891], [-1.42956, 5.205958, 13.605772], [2.053608, 5.20178, 17.253831], [3.798487, 0.170168, 15.430973], [2.057462, 5.198288, 13.608713]]}}, "notes_on_the_results": {"warnings": ["One barrier is too near zero for this method to settle the type of alignment."]}, "run_times": ["r²SCAN+rVV10 relaxation of a free sheet in VASP, on 8×8 k-points (3 atoms): 242 s on 16 vCPUs (AMD EPYC).", "r²SCAN and HSE06 bands of a free sheet in VASP, on 12×12 k-points (3 atoms): 158 s on 16 vCPUs (Intel Xeon).", "r²SCAN bands of a free sheet with spin–orbit coupling in VASP, on 24×24 k-points (3 atoms): 163 s on 16 vCPUs (Intel Xeon).", "r²SCAN+rVV10 relaxation of a free sheet in VASP, on 9×9 k-points (3 atoms): 290 s on 16 vCPUs (Intel Xeon).", "r²SCAN and HSE06 bands of a free sheet in VASP, on 18×18 k-points (3 atoms): 364 s on 16 vCPUs (AMD EPYC).", "r²SCAN bands of a free sheet with spin–orbit coupling in VASP, on 36×36 k-points (3 atoms): 452 s on 16 vCPUs (AMD EPYC).", "r²SCAN+rVV10 search for the stack's spacing in VASP, on 3×3 k-points (21 atoms): 746 s on 16 vCPUs (Intel Xeon).", "r²SCAN+rVV10 relaxation of the stack in VASP, on 3×3 k-points (21 atoms): 562 s on 16 vCPUs (AMD EPYC).", "r²SCAN+rVV10 energy and dipole of the stack in VASP, on 3×3 k-points (21 atoms): 180 s on 16 vCPUs (AMD EPYC).", "r²SCAN+rVV10 energy and dipole of the stack's lower sheet in VASP, on 3×3 k-points (9 atoms): 119 s on 16 vCPUs (AMD EPYC).", "r²SCAN+rVV10 energy and dipole of the stack's upper sheet in VASP, on 3×3 k-points (12 atoms): 147 s on 16 vCPUs (AMD EPYC)."]}